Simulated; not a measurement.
{"formula": "Ni15GaAl4", "space_group": "P4/mmm", "property": "electric field gradients and quadrupole couplings", "method": {"name": "r²SCAN", "program": "our DFT code", "known_error": "In our tests on 74 crystals, none a known magnet or with a U, 83 quadrupole couplings lay typically 10% from the measured ones, but small ones can be far off, and in four salts with nearly degenerate d orbitals Fe's Mössbauer splittings were mostly 1.6 to 3 times too large."}, "notes": ["The gradients are for atoms at rest. Vzz is the tensor's principal value of largest size. A coupling is the size of eQVzz/h, for the isotope's tabulated quadrupole moment Q (Stone, IAEA, INDC(NDS)-0833, 2021). A site's number counts its element's sites in the structure's order.", "The gradients are those of the magnetic state, whose order, uneven filling of the orbitals or slight distortion can give a site a gradient or an asymmetry that the structure's symmetry forbids. Where it makes a site's atoms differ, the largest is given. An NQR line leaves out the hyperfine field of that order, which would split it.", "The remaining notes are on the crystal's structure and ground state.", "r²SCAN can give a metal moments that are too large, or that the real one lacks, and can choose the wrong order."], "caution": "Some of these results are doubtful; see the notes after them.", "structure": {"cell": {"a": 3.53, "c": 17.629}, "sites": [["Ni", "1a", 0, 0, 0], ["Ni", "2e", 0, 0.5, 0.5], ["Ni", "2g", 0, 0, 0.2003], ["Ni", "2g", 0, 0, 0.4002], ["Ni", "4i", 0, 0.5, 0.1006], ["Ni", "4i", 0, 0.5, 0.3003], ["Ga", "1c", 0.5, 0.5, 0], ["Al", "2h", 0.5, 0.5, 0.2004], ["Al", "2h", 0.5, 0.5, 0.4002]], "relaxed_in": "r²SCAN", "starting_structure": "a calculated one from the Alexandria database"}, "values": {"sites": {"Ni1": {"Vzz_1e21_V_per_m2": -1.67, "asymmetry": 0.0, "isotope": "61Ni", "quadrupole_coupling_size_MHz": 6.56, "highest_NQR_line_MHz": 3.28}, "Ni2": {"Vzz_1e21_V_per_m2": -1.59, "asymmetry": 0.05, "isotope": "61Ni", "quadrupole_coupling_size_MHz": 6.24, "highest_NQR_line_MHz": 3.12}, "Ni3": {"Vzz_1e21_V_per_m2": -1.66, "asymmetry": 0.0, "isotope": "61Ni", "quadrupole_coupling_size_MHz": 6.5, "highest_NQR_line_MHz": 3.25}, "Ni4": {"Vzz_1e21_V_per_m2": -1.55, "asymmetry": 0.0, "isotope": "61Ni", "quadrupole_coupling_size_MHz": 6.09, "highest_NQR_line_MHz": 3.05}, "Ni5": {"Vzz_1e21_V_per_m2": -1.79, "asymmetry": 0.03, "isotope": "61Ni", "quadrupole_coupling_size_MHz": 6.99, "highest_NQR_line_MHz": 3.5}, "Ni6": {"Vzz_1e21_V_per_m2": -1.54, "asymmetry": 0.06, "isotope": "61Ni", "quadrupole_coupling_size_MHz": 6.02, "highest_NQR_line_MHz": 3.01}, "Ga": {"Vzz_1e21_V_per_m2": 0.28, "asymmetry": 0.0, "isotope": "69Ga", "quadrupole_coupling_size_MHz": 1.17, "highest_NQR_line_MHz": 0.585}, "Al1": {"Vzz_1e21_V_per_m2": -0.04, "asymmetry": 0.0, "Vzz_axis": "along c", "isotope": "27Al", "quadrupole_coupling_size_MHz": 0.146, "highest_NQR_line_MHz": 0.044}, "Al2": {"Vzz_1e21_V_per_m2": 0.01}}}, "ground_state": {"method": "r²SCAN", "program": "our DFT code", "energy_above_hull_meV_per_atom": 0, "magnetic_order": "ferromagnetic"}, "notes_on_the_results": {"notes": ["At Al1, a coarser mesh of k-points changes the gradient by 16%.", "By Löwdin's projections, Al1's p orbital along the axis of Vzz holds 0.84 electrons, and the two across it 0.84 each on average; Al2's p orbital along the axis of Vzz holds 0.84 electrons, and the two across it 0.84 each on average. These counts move charge from anions to cations, so they compare only between sites with like neighbours, and to about 0.03 electron. In our tests an imbalance of under 0.2 electron followed the gradient poorly.", "The gradient at Ni1, Ni2, Ni3, Ni4, Ni5 and Ni6 is less sure than the known error says. In our repeats of gradients over 0.3 × 10²¹ V/m² that passed our other checks, our DFT code's and VASP's sizes differed by over a quarter at 17 of 48 sites of Ni and 12 of 44 of Ir, against 4% of all others.", "At Ni1, Ni2, Ni3, Ni4, Ni5, Ni6 and Ga, a coarser mesh of k-points may change the gradient by up to a quarter, or by 0.04 × 10²¹ V/m² where it is small.", "At Al2 the asymmetry comes out as 0.00, with Vzz along c, and 27Al's coupling and highest NQR line as 0.048 and 0.014 MHz. Only Vzz is given as a value, and it shows only that the gradient is near zero, since in a metal so small a one may be mostly the k-mesh's noise."]}, "run_times": {"this_property": ["Our DFT code, r²SCAN single point with electric field gradients, 2 runs (20 atoms, spin-polarised): 75 s (392 k-points) and 1.9 min (900 k-points) on 16 vCPUs (Intel Xeon).", "Our DFT code, r²SCAN single point (20 atoms, 1,014 k-points, spin-polarised): 4.0 min on 16 vCPUs (Intel Xeon).", "Together these used 1.9 vCPU-hours."]}}